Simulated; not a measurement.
{"formula": "V6NiPd", "space_group": "Pm-3", "property": "magnetic ground state among collinear orders", "method": {"name": "r²SCAN", "program": "dft", "known_error": "On metals of V to Ni other than oxides and halides in our tests, it told rightly whether a magnet has a net moment or is an antiferromagnet in 82 of 96, made strong magnets' net moments 14% too large on average, and gave moments to 13 of 22 that have no magnetic order. Its competing phases and elements may have used any of our builds. Put on one zero, their energies agreed within 0.13 meV per atom in nine of ten, but about one magnetic run in fifty ended in another state."}, "notes": ["The moments are spins alone, and a site's is that within a sphere whose radius is about 0.4 of its atom's shortest bond.", "Plain r²SCAN's moments in the antiferromagnetic metals that we tested were about right where the measured ones are large, but 1 to 2 μB too high where those are about 2 μB or less. Plain r²SCAN also gives moments, small or large, to many metals that have no magnetic order."], "caution": "Some of these results are doubtful; see the notes after them.", "values": {"magnetic_order": "antiferromagnetic", "kind_of_order_is_decided_in_this_method": true, "net_moment_μB_per_formula_unit": 0.0, "site_moments_μB": {"V": [0.69, -0.69, 0.62, -0.62, 0.0]}, "list_of_orders": [{"order": "the ground state's order (spins opposed in all of the V–V pairs at 2.30 Å and half at 2.89 Å)", "energy_meV_per_magnetic_atom": -15.8}, {"order": "spins opposed in all of the V–V pairs at 2.30 Å (0.8 μB on only 1/3 of the V)", "energy_meV_per_magnetic_atom": -12.1}, {"order": "parallel spins (0.1 μB on V and 0.2 μB on Ni)", "energy_meV_per_magnetic_atom": 0}, {"order": "no moments", "energy_meV_per_magnetic_atom": 1.7}]}, "structure": {"cell": {"a": 4.723}, "sites": [["V", "6f", 0.2448, 0, 0.5], ["Ni", "1a", 0, 0, 0], ["Pd", "1b", 0.5, 0.5, 0.5]], "relaxed_in": "r²SCAN", "starting_structure": "a calculated one from the Open Quantum Materials Database"}, "ground_state": {"method": "r²SCAN", "program": "dft", "energy_above_hull_meV_per_atom": 15}, "notes_on_the_results": {"notes": ["By their coarse meshes of k-points, the list's energies can be several meV off.", "Spins are opposed in all of the V–V pairs at 2.31 Å and in all at 2.41 Å. The spins form alternating (110) layers, 1.7 Å apart.", "This is the lowest state found from 14 collinear starts. The list's distances and energies, per magnetic atom, are from rougher runs with fewer k-points, on the structure relaxed from parallel spins. With the two compared states relaxed and with the full k-points, this state lies 17.3 meV per magnetic atom below parallel spins. The atoms that count as magnetic here are 2/3 of the V."]}}